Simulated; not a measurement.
{"material": "amorphous SiO₂/largely crystalline HfO₂ with an oxide layer of 50% Mg and 50% U", "family": "dipole layers between amorphous silica and largely crystalline hafnia", "design": {"dopant": "U", "codopant": "Mg", "share": 50}, "added_cations_1e14_per_cm2": {"Mg": 3.63, "U": 3.63}, "method": "Learned potentials made this structure. NEP89 quenched the two films, and PET-MAD relaxed them, and then, with every mass set to 25 u, melted the middle of the stack at 5000 K, held it at 3200 K for 4.5 ps, cooled it to 1400 K in 9 ps and then to 100 K, and relaxed it. r²SCAN at 500 eV (PAW, Γ point, dipole correction) then relaxed it for up to 12 steps, towards 0.12 eV/Å. Atoms tagged 0 stayed where the potentials put them, and those tagged 2 moved as one body. The undoped stacks' and crystalline oxides' values were calculated beforehand in the DFT code, with the same PAW files. A threshold shift is the vacuum step of a blank, which is the same stack with a layer of HfO₂, less this stack's.", "check_against_measurements": "This method missed its check: for six elements, differences between mean shifts were 0.32 V off, where 0.25 was allowed and predicting no change gives 0.44. That supports a large change's direction, and not its size. The other quantities are unchecked. No measured shift was compared for U.", "limits": "There is no silicon channel, gate metal or fixed charge, and the layer was put at the interface by hand. The potentials have no explicit long-range electrostatics. PET-MAD's energies favour large dipoles more than r²SCAN's do, so it probably exaggerates differences between layers. The slab's free faces can set its gap. The melt's height is fixed by an assumed volume for each oxide, which the added thickness mostly repeats.", "note": "This is one small glass. Its step scatters from glass to glass by 0.6 to 1.2 V, depending on the layer, so only the mean of many is a prediction. A state's shares are as the DFT code divides it among the atoms, and another division would give other shares.", "zero_of_the_shifts": "The blank only adds HfO₂ to HfO₂, which should shift nothing, yet its vacuum step lies 0.26 ± 0.05 V from that of the stack with no layer, for an unknown cause. So the zero of these shifts is unsure by about that much, and those from the blank were mostly more negative than the measured ones.", "threshold_shift_of_all_cells_V": {"mean": -0.366, "standard_error": 0.068, "cells": 126, "mean_from_the_stack_with_no_layer": -0.092}, "r2SCAN": {"vacuum_step_hafnia_less_silica_eV": -1.001, "slab_gap_eV": 1.252, "highest_filled_state_shares": {"O": 0.94, "Si": 0.03, "Hf": 0.0, "Mg": 0.01, "U": 0.01}, "lowest_empty_state_shares": {"O": 0.1, "Si": 0.0, "Hf": 0.0, "Mg": 0.0, "U": 0.89}, "threshold_shift_V": -0.519, "largest_force_left_eV_per_angstrom": 0.225, "dopants": {"Mg": {"effective_coordination_number": 3.71, "oxygen_bond_angstrom": 1.956, "share_of_its_oxygens_on_Si": 0.71, "share_of_its_oxygens_on_Hf": 0.29}, "U": {"effective_coordination_number": 4.91, "oxygen_bond_angstrom": 2.051, "share_of_its_oxygens_on_Si": 0.21, "share_of_its_oxygens_on_Hf": 0.53}}, "Si_O_Si_bridges": 41, "oxygens_on_one_Si": 14, "O_O_bonds": 0}, "structure_from_the_learned_potentials": {"cell_angstrom": [10.5, 10.5, 30.0], "elements": "O Si O Si O O O Si O O Si Si O O Si Si O Si O Si O O O O O O Si O O Si Si O Si O O O O O O O O O Si O Si Si Si Si O O O O O O O O Si Si O O O O Si Si O O Si O O O O Si O O Hf O Hf O O O O O O O Hf Hf O Hf O O O O O O O O O O O Hf O Hf O O O Hf Hf O Hf O Hf O O O O Hf O O O O O Hf Hf Hf O Hf O Hf O O O O O Hf Hf O Hf Hf Hf O Hf O Hf O Mg O O O U O O O Mg O O O O Mg U O Mg O U O O U O O", "tags": "100110101110011100010110001110011100100000011001011110001000101100111110121121111111111222122111222222212111222122212121222111112221211222211122111111111111111111111111", "positions_angstrom": [[5.844, 1.256, 12.674], [8.084, 5.656, 6.924], [2.458, 1.23, 8.12], [9.755, 1.425, 13.671], [4.051, 7.199, 12.525], [4.621, 7.228, 5.829], [1.987, 3.092, 10.277], [8.967, 0.831, 7.508], [7.994, 8.946, 17.17], [5.605, 8.116, 10.629], [1.15, 2.119, 11.513], [7.81, 8.662, 7.125], [7.625, 8.585, 8.758], [4.135, 6.041, 10.224], [2.4, 7.014, 12.618], [6.541, 9.15, 9.859], [8.011, 5.58, 8.552], [2.859, 3.557, 6.091], [8.404, 7.239, 6.597], [5.066, 6.8, 11.347], [5.014, 1.647, 7.567], [8.538, 7.468, 10.658], [0.079, 2.334, 14.79], [6.356, 9.006, 6.493], [0.539, 3.223, 8.288], [4.599, 8.04, 8.292], [5.876, 2.537, 11.657], [8.785, 5.042, 11.012], [5.204, 5.195, 20.62], [5.016, 5.669, 6.243], [3.93, 6.607, 8.718], [7.443, 9.785, 11.041], [1.247, 7.385, 9.585], [2.26, 5.425, 12.998], [9.648, 1.973, 6.56], [4.716, 5.544, 7.821], [1.345, 0.775, 10.629], [10.43, 6.488, 9.276], [6.643, 5.344, 6.159], [5.637, 10.237, 9.082], [2.336, 6.854, 8.476], [2.965, 3.714, 7.702], [6.07, 1.26, 8.714], [4.641, 3.473, 11.797], [6.641, 8.039, 17.083], [10.417, 3.417, 6.77], [4.815, 8.59, 6.763], [8.672, 8.826, 11.523], [9.85, 0.458, 8.803], [9.963, 9.725, 11.222], [8.162, 1.407, 13.94], [10.131, 1.934, 12.146], [1.685, 7.977, 13.605], [3.967, 4.629, 5.496], [7.546, 1.38, 8.066], [0.984, 8.976, 9.368], [6.635, 0.716, 13.99], [3.644, 0.997, 6.978], [3.87, 9.921, 6.548], [9.304, 4.615, 6.539], [1.904, 2.824, 12.726], [1.226, 3.705, 5.787], [8.932, 6.143, 9.83], [7.563, 4.924, 12.112], [8.76, 9.914, 6.72], [3.258, 1.998, 5.731], [0.262, 10.27, 9.954], [6.313, 5.882, 11.694], [6.015, 2.098, 10.07], [7.849, 5.425, 13.619], [3.277, 7.674, 18.96], [2.073, 2.758, 8.655], [1.783, 2.485, 20.656], [3.44, 9.085, 22.682], [8.795, 4.233, 18.499], [8.651, 7.6, 20.871], [1.688, 7.97, 22.968], [3.354, 10.205, 18.821], [1.672, 7.72, 20.91], [3.583, 2.31, 18.753], [5.103, 3.284, 16.998], [5.171, 7.715, 20.842], [6.888, 2.18, 18.661], [1.725, 2.542, 16.934], [3.469, 1.074, 20.371], [3.449, 6.264, 20.419], [5.406, 10.472, 20.266], [10.439, 0.058, 24.07], [8.687, 4.155, 24.497], [5.186, 4.154, 24.504], [6.485, 7.45, 18.647], [8.69, 1.349, 24.446], [1.69, 9.409, 24.494], [8.849, 6.087, 17.485], [8.69, 2.437, 20.899], [8.268, 3.754, 16.558], [10.438, 9.085, 22.681], [8.687, 9.407, 24.496], [5.188, 6.598, 24.447], [3.44, 5.305, 24.073], [10.435, 1.308, 22.486], [3.44, 0.054, 24.073], [1.685, 6.599, 24.439], [3.383, 3.184, 14.883], [1.684, 1.35, 24.443], [10.362, 1.181, 20.29], [10.388, 6.467, 20.387], [10.3, 2.73, 18.859], [6.938, 0.056, 24.073], [3.441, 3.835, 22.682], [8.686, 2.719, 22.971], [0.633, 0.211, 18.487], [6.934, 3.836, 22.683], [3.44, 1.308, 22.491], [5.189, 9.406, 24.5], [8.488, 5.474, 15.494], [6.933, 6.559, 22.491], [1.779, 7.13, 11.081], [6.936, 9.087, 22.681], [9.379, 7.329, 15.25], [10.438, 6.557, 22.486], [8.687, 7.97, 22.97], [6.937, 5.304, 24.075], [1.71, 9.082, 19.334], [10.336, 4.903, 14.722], [5.288, 3.676, 19.18], [6.773, 6.965, 15.868], [4.921, 8.874, 19.106], [1.691, 4.157, 24.496], [3.439, 6.558, 22.489], [5.192, 1.349, 24.449], [1.66, 10.46, 20.78], [8.689, 6.596, 24.44], [7.163, 1.124, 20.364], [6.998, 6.342, 20.34], [10.439, 3.833, 22.681], [5.188, 7.968, 22.972], [1.69, 2.719, 22.969], [10.439, 5.305, 24.07], [0.237, 5.138, 18.599], [9.631, 7.934, 17.136], [5.167, 2.471, 20.829], [5.187, 2.718, 22.973], [6.937, 1.31, 22.489], [2.995, 4.184, 11.686], [5.392, 9.065, 17.155], [9.173, 0.974, 16.706], [8.808, 8.403, 13.026], [0.514, 0.702, 16.372], [1.69, 5.179, 20.533], [6.88, 4.831, 18.844], [8.752, 0.029, 20.056], [10.486, 8.574, 14.09], [0.558, 9.157, 16.343], [1.955, 5.029, 16.383], [0.147, 7.843, 18.882], [6.597, 9.665, 14.186], [7.453, 8.015, 14.296], [1.6, 4.094, 14.761], [7.22, 3.364, 12.059], [7.438, 1.98, 16.668], [3.51, 4.838, 18.797], [4.029, 1.867, 16.407], [8.794, 5.191, 20.341], [5.999, 1.41, 15.389], [1.718, 3.794, 18.792], [2.851, 0.491, 15.9], [10.419, 0.034, 14.192]]}, "structure_after_r2SCAN": {"cell_angstrom": [10.5, 10.5, 30.0], "elements": "O Si O Si O O O Si O O Si Si O O Si Si O Si O Si O O O O O O Si O O Si Si O Si O O O O O O O O O Si O Si Si Si Si O O O O O O O O Si Si O O O O Si Si O O Si O O O O Si O O Hf O Hf O O O O O O O Hf Hf O Hf O O O O O O O O O O O Hf O Hf O O O Hf Hf O Hf O Hf O O O O Hf O O O O O Hf Hf Hf O Hf O Hf O O O O O Hf Hf O Hf Hf Hf O Hf O Hf O Mg O O O U O O O Mg O O O O Mg U O Mg O U O O U O O", "tags": "100110101110011100010110001110011100100000011001011110001000101100111110121121111111111222122111222222212111222122212121222111112221211222211122111111111111111111111111", "positions_angstrom": [[5.87, 1.279, 12.636], [8.084, 5.656, 6.924], [2.458, 1.23, 8.12], [9.827, 1.422, 13.561], [4.074, 7.144, 12.523], [4.621, 7.228, 5.829], [1.999, 3.1, 10.273], [8.967, 0.831, 7.508], [8.211, 9.028, 16.948], [5.615, 8.122, 10.64], [1.216, 2.111, 11.48], [7.81, 8.662, 7.125], [7.625, 8.585, 8.758], [4.178, 6.028, 10.214], [2.422, 6.995, 12.598], [6.547, 9.156, 9.857], [8.011, 5.58, 8.552], [2.859, 3.557, 6.091], [8.404, 7.239, 6.597], [5.091, 6.789, 11.335], [5.014, 1.647, 7.567], [8.556, 7.48, 10.653], [0.101, 2.372, 14.688], [6.356, 9.006, 6.493], [0.539, 3.223, 8.288], [4.599, 8.04, 8.292], [5.924, 2.571, 11.641], [8.805, 5.054, 11.012], [5.406, 5.345, 20.471], [5.016, 5.669, 6.243], [3.93, 6.607, 8.718], [7.459, 9.788, 11.037], [1.248, 7.383, 9.579], [2.265, 5.4, 13.013], [9.648, 1.973, 6.56], [4.716, 5.544, 7.821], [1.384, 0.76, 10.607], [10.43, 6.488, 9.276], [6.643, 5.344, 6.159], [5.637, 10.237, 9.082], [2.336, 6.854, 8.476], [2.965, 3.714, 7.702], [6.07, 1.26, 8.714], [4.711, 3.539, 11.765], [6.84, 8.171, 16.893], [10.417, 3.417, 6.77], [4.815, 8.59, 6.763], [8.694, 8.837, 11.518], [9.85, 0.458, 8.803], [9.98, 9.745, 11.227], [8.242, 1.272, 13.797], [10.179, 2.007, 12.062], [1.749, 8.003, 13.557], [3.967, 4.629, 5.496], [7.546, 1.38, 8.066], [0.984, 8.976, 9.368], [6.696, 0.637, 13.881], [3.644, 0.997, 6.978], [3.87, 9.921, 6.548], [9.304, 4.615, 6.539], [2.017, 2.736, 12.71], [1.226, 3.705, 5.787], [8.935, 6.147, 9.822], [7.619, 4.951, 12.143], [8.76, 9.914, 6.72], [3.258, 1.998, 5.731], [0.272, 10.277, 9.944], [6.372, 5.948, 11.771], [6.061, 2.115, 10.066], [7.961, 5.503, 13.625], [3.508, 7.812, 18.745], [2.073, 2.758, 8.655], [1.992, 2.654, 20.433], [3.669, 9.256, 22.479], [8.89, 4.126, 18.572], [8.878, 7.761, 20.635], [1.917, 8.142, 22.765], [3.551, 10.357, 18.604], [1.911, 7.86, 20.722], [3.769, 2.451, 18.545], [5.299, 3.293, 16.795], [5.383, 7.891, 20.636], [7.212, 2.362, 18.498], [1.974, 2.446, 16.675], [3.679, 1.219, 20.171], [3.664, 6.416, 20.224], [5.631, 10.652, 20.007], [10.668, 0.228, 23.867], [8.916, 4.326, 24.294], [5.415, 4.326, 24.301], [6.662, 7.598, 18.449], [8.919, 1.52, 24.242], [1.92, 9.58, 24.291], [8.963, 6.2, 17.479], [8.934, 2.662, 20.602], [8.538, 3.804, 16.525], [10.667, 9.256, 22.478], [8.916, 9.578, 24.293], [5.417, 6.769, 24.244], [3.669, 5.476, 23.87], [10.664, 1.479, 22.283], [3.669, 0.225, 23.87], [1.914, 6.77, 24.236], [3.496, 3.349, 14.796], [1.913, 1.522, 24.24], [10.594, 1.284, 20.099], [10.557, 6.55, 20.212], [10.573, 2.697, 18.564], [7.168, 0.226, 23.87], [3.67, 4.006, 22.479], [8.916, 2.89, 22.768], [0.758, 0.202, 18.3], [7.163, 4.007, 22.48], [3.669, 1.479, 22.288], [5.418, 9.577, 24.297], [8.636, 5.558, 15.533], [7.162, 6.73, 22.288], [1.802, 7.086, 11.063], [7.165, 9.258, 22.478], [9.724, 7.24, 15.218], [10.667, 6.728, 22.283], [8.916, 8.141, 22.767], [7.166, 5.475, 23.872], [1.945, 9.164, 19.153], [10.544, 4.894, 14.69], [5.444, 3.862, 19.019], [6.949, 7.016, 15.74], [5.133, 9.024, 18.898], [1.92, 4.328, 24.293], [3.668, 6.729, 22.286], [5.421, 1.52, 24.246], [1.884, 10.611, 20.562], [8.919, 6.767, 24.237], [7.374, 1.263, 20.196], [7.201, 6.507, 20.15], [10.668, 4.004, 22.478], [5.417, 8.139, 22.768], [1.919, 2.89, 22.766], [10.668, 5.476, 23.866], [0.258, 5.123, 18.602], [9.82, 7.96, 17.037], [5.385, 2.619, 20.623], [5.416, 2.889, 22.77], [7.166, 1.481, 22.286], [3.031, 4.17, 11.677], [5.602, 9.213, 16.942], [9.322, 0.94, 16.525], [8.817, 8.401, 13.027], [0.677, 0.711, 16.241], [1.91, 5.335, 20.311], [7.041, 4.965, 18.68], [8.963, 0.165, 19.957], [10.541, 8.592, 14.01], [0.761, 9.217, 16.171], [1.961, 4.896, 16.643], [0.462, 7.857, 18.68], [6.543, 9.584, 14.014], [7.254, 7.839, 13.971], [1.693, 4.034, 14.733], [7.258, 3.395, 12.111], [7.659, 2.056, 16.508], [3.739, 4.994, 18.636], [4.218, 1.874, 16.272], [8.912, 5.318, 20.274], [6.171, 1.367, 15.314], [1.897, 3.943, 18.572], [3.16, 0.516, 15.624], [10.582, 0.068, 14.045]]}, "run_times": ["melt and quench of 2 cells with the learned potential PET-MAD, 64 runs (168 atoms): 2,465 to 4,937 s each on 4 vCPUs (AMD EPYC, Intel Xeon).", "r²SCAN relaxation, 128 runs (168 atoms): 427 to 2,432 s each on 16 vCPUs (AMD EPYC, Intel Xeon).", "HSE06 single point, 4 runs (168 atoms): 837 to 1,033 s each on 16 vCPUs (AMD EPYC)."]}